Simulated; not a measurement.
{"material": "amorphous Si₀.₅Ti₀.₅O₁.₂₂N₀.₅₂ on GaN", "family": "amorphous insulators on GaN and silicon carbide", "design": {"channel": "GaN", "host": "Ti", "guest": "Si", "share": 0.5, "nitrogen": 0.3}, "what": "one cell of amorphous Si₀.₅Ti₀.₅O₁.₂₂N₀.₅₂", "formula": "Ti21N22O51Si21", "method": "Quenched from the melt with the learned potential PET-MAD, which also gave the vibrations, and relaxed with its cell in r²SCAN (our DFT code). The gap with vibrations is from one snapshot, so its difference from the gap at rest is noisy. A gap is at Γ. It passes over one filled level for every 20 anions, and up to as many empty ones that are spread over fewer than ten atoms. The optical permittivity is from r²SCAN in VASP.", "check_against_measurements": {"summary": "Barriers for holes were compared with 18 photoemission values from three groups, mostly of simple oxides on GaN. A change of insulator within one group's values was 0.63 eV off, against 1.03 eV for predicting no change, but among the metal oxides alone it was hardly better than predicting no change. Barriers for electrons failed the same check (1.6 eV off, no better than no change), and oxynitrides, the interface's own dipole and the other properties are unchecked.", "properties": {"barrier for holes": {"bar": "missed, with an error in a change of 0.63 eV, where 0.5 was allowed and predicting no change gives 1.03", "least_change_taken_as_resolved": "0.65 eV"}}, "failed": {"barrier for electrons": "an error in a change of 1.63 eV, against a bar of 0.50 and 1.60 for predicting no change"}}, "known_limit": "Against 12 measured cases on GaN and SiC, ten of this method's conduction edges were within about 0.8 eV, as often high as low. MgO's was about 3 eV too low, and that of an oxide of Al and Ti 1.5 eV too high. So a change in the barrier for electrons between insulators was no better than predicting none.", "caveats": ["By our own rule, a cell is partly crystallised if its cations' strongest Bragg peak is over half a perfect crystal's. Glassy ones have 0.15 to 0.4 of it, and some lie between.", "The hybrid's gaps of these glasses can miss those of real films by about 2 eV either way. Silica's is 9.9 eV against a measured 8.9 (Afanas'ev and Stesmans, 2000), and MgO's barriers on GaN are 2.3 eV for holes and 0.1 for electrons, against a measured 1.2 and 2.8 (Supardan and colleagues, 2019)."], "quench_ps": 14.7, "partly_crystallised": false, "density_g_cm3": 2.541, "optical_permittivity_zz": 3.417, "gap_ev": {"r2scan": 2.838, "hse06": 3.88, "dielectric_dependent_pbe0": 4.941, "dielectric_dependent_pbe0_with_vibrations": 5.043}, "cations": {"Si": {"anions_around": 4.0, "median_bond_angstrom": 1.661}, "Ti": {"anions_around": 4.619, "median_bond_angstrom": 1.888}}, "largest_force_left_ev_angstrom": 0.052, "structure_from_learned_potential": {"lattice_angstrom": [[12.159, 0.0, 0.0], [0.0, 12.159, 0.0], [0.0, 0.0, 12.159]], "sites_fractional": [["N", 0.0152, 0.8973, 0.8035], ["Si", 0.608, 0.7275, 0.6626], ["N", 0.4675, 0.3613, 0.9127], ["N", 0.0169, 0.238, 0.5827], ["Si", 0.0045, 0.419, 0.8044], ["O", 0.8002, 0.8914, 0.7959], ["Ti", 0.4165, 0.3123, 0.0745], ["Ti", 0.8236, 0.7038, 0.2975], ["Ti", 0.2409, 0.6844, 0.024], ["O", 0.3586, 0.9783, 0.4269], ["O", 0.2469, 0.1893, 0.8744], ["Si", 0.8358, 0.69, 0.0286], ["O", 0.3525, 0.2626, 0.4508], ["Ti", 0.7455, 0.239, 0.8572], ["O", 0.1448, 0.2169, 0.2087], ["O", 0.1087, 0.0587, 0.6514], ["Si", 0.0696, 0.5731, 0.4333], ["Ti", 0.1472, 0.9429, 0.7396], ["N", 0.4406, 0.2936, 0.6895], ["Ti", 0.309, 0.9048, 0.1738], ["N", 0.1274, 0.8763, 0.4599], ["N", 0.1601, 0.6862, 0.8919], ["O", 0.5654, 0.9252, 0.4012], ["O", 0.0569, 0.4465, 0.4709], ["O", 0.9209, 0.7987, 0.3537], ["Ti", 0.1429, 0.0847, 0.1377], ["O", 0.6413, 0.9485, 0.9406], ["N", 0.2588, 0.3376, 0.0483], ["Ti", 0.4962, 0.4952, 0.9701], ["N", 0.1792, 0.9717, 0.2348], ["O", 0.0022, 0.4351, 0.6713], ["Ti", 0.7735, 0.423, 0.7038], ["N", 0.287, 0.6997, 0.515], ["O", 0.8092, 0.7296, 0.1499], ["O", 0.8523, 0.557, 0.03], ["O", 0.1881, 0.5805, 0.3552], ["O", 0.1527, 0.6396, 0.1419], ["Si", 0.4407, 0.2498, 0.3508], ["Ti", 0.2109, 0.9818, 0.3935], ["N", 0.1331, 0.4567, 0.8532], ["O", 0.5111, 0.3659, 0.366], ["Si", 0.4911, 0.4881, 0.4178], ["Ti", 0.0244, 0.7501, 0.8521], ["N", 0.2881, 0.0679, 0.0645], ["Si", 0.1511, 0.328, 0.1366], ["Si", 0.1153, 0.5607, 0.2381], ["Ti", 0.9453, 0.2197, 0.9747], ["O", 0.4163, 0.0421, 0.874], ["O", 0.7957, 0.5578, 0.34], ["O", 0.6441, 0.3747, 0.7631], ["N", 0.0626, 0.6695, 0.5329], ["Si", 0.5253, 0.3026, 0.7966], ["O", 0.6748, 0.615, 0.7026], ["O", 0.0215, 0.1046, 0.0456], ["Ti", 0.7498, 0.546, 0.4771], ["Si", 0.2945, 0.0719, 0.92], ["O", 0.9628, 0.6757, 0.7375], ["O", 0.6022, 0.5359, 0.4747], ["O", 0.055, 0.3215, 0.0395], ["O", 0.3257, 0.7927, 0.2701], ["Si", 0.4076, 0.1115, 0.1466], ["Si", 0.0694, 0.1164, 0.5323], ["O", 0.6139, 0.7952, 0.7817], ["Si", 0.0736, 0.3672, 0.5796], ["Ti", 0.5474, 0.0767, 0.9339], ["N", 0.4336, 0.9954, 0.2207], ["N", 0.0167, 0.2757, 0.8379], ["N", 0.4329, 0.5837, 0.3393], ["O", 0.3129, 0.5627, 0.9553], ["O", 0.9729, 0.0519, 0.4663], ["O", 0.3038, 0.813, 0.0476], ["Ti", 0.9452, 0.188, 0.7151], ["O", 0.6509, 0.8019, 0.5639], ["Ti", 0.3646, 0.6119, 0.6107], ["Si", 0.799, 0.4569, 0.9543], ["N", 0.8705, 0.4674, 0.8289], ["O", 0.8425, 0.6418, 0.5506], ["O", 0.183, 0.8146, 0.6691], ["O", 0.8521, 0.137, 0.8802], ["O", 0.1724, 0.1179, 0.4505], ["Si", 0.47, 0.0084, 0.359], ["N", 0.4965, 0.1604, 0.0496], ["Si", 0.9046, 0.923, 0.7195], ["Si", 0.6723, 0.8598, 0.4433], ["O", 0.2853, 0.5748, 0.7322], ["Si", 0.9446, 0.7048, 0.6067], ["N", 0.3926, 0.2343, 0.2186], ["Si", 0.2229, 0.5648, 0.8494], ["O", 0.2204, 0.9766, 0.8634], ["O", 0.5099, 0.1361, 0.3777], ["N", 0.6017, 0.1874, 0.8411], ["O", 0.8928, 0.051, 0.6848], ["Ti", 0.644, 0.627, 0.8584], ["O", 0.2011, 0.3596, 0.6129], ["O", 0.1232, 0.4331, 0.2116], ["Ti", 0.1728, 0.3134, 0.9195], ["O", 0.4063, 0.478, 0.5322], ["O", 0.7331, 0.7397, 0.9425], ["O", 0.8191, 0.2737, 0.7164], ["N", 0.6652, 0.5047, 0.9436], ["Ti", 0.3494, 0.3324, 0.5834], ["O", 0.6997, 0.7586, 0.3594], ["N", 0.8115, 0.318, 0.9821], ["Si", 0.6975, 0.8567, 0.8682], ["O", 0.7786, 0.938, 0.4508], ["O", 0.9424, 0.7468, 0.977], ["Si", 0.1672, 0.7723, 0.5413], ["O", 0.4707, 0.4471, 0.1096], ["O", 0.0041, 0.5889, 0.3114], ["N", 0.9222, 0.8441, 0.6039], ["Ti", 0.3245, 0.6732, 0.3617], ["O", 0.4821, 0.6936, 0.6436], ["O", 0.7861, 0.4251, 0.5574], ["Ti", 0.9286, 0.9095, 0.4598], ["O", 0.5052, 0.6298, 0.8872]]}, "structure_after_r2scan": {"lattice_angstrom": [[12.163, 0.435, -0.246], [0.435, 11.988, -0.031], [-0.246, -0.031, 12.207]], "sites_fractional": [["N", 0.015, 0.9029, 0.8054], ["Si", 0.6035, 0.7272, 0.669], ["N", 0.4692, 0.3647, 0.9161], ["N", 0.0089, 0.2421, 0.5779], ["Si", 0.001, 0.4283, 0.797], ["O", 0.8027, 0.8856, 0.7893], ["Ti", 0.4199, 0.3146, 0.08], ["Ti", 0.839, 0.6928, 0.2991], ["Ti", 0.2443, 0.6818, 0.0278], ["O", 0.357, 0.9779, 0.4228], ["O", 0.2483, 0.1872, 0.8715], ["Si", 0.8422, 0.6889, 0.0332], ["O", 0.3529, 0.2627, 0.4472], ["Ti", 0.7466, 0.2415, 0.8488], ["O", 0.1536, 0.2215, 0.2059], ["O", 0.0994, 0.054, 0.6477], ["Si", 0.0664, 0.5717, 0.4319], ["Ti", 0.1452, 0.9399, 0.7413], ["N", 0.4323, 0.2931, 0.6936], ["Ti", 0.3167, 0.9006, 0.1757], ["N", 0.1272, 0.8732, 0.4511], ["N", 0.1609, 0.6927, 0.8944], ["O", 0.5608, 0.9023, 0.4004], ["O", 0.0431, 0.4463, 0.4629], ["O", 0.9167, 0.8028, 0.3513], ["Ti", 0.1493, 0.0887, 0.1323], ["O", 0.6562, 0.9534, 0.942], ["N", 0.2613, 0.3403, 0.0476], ["Ti", 0.4945, 0.4979, 0.975], ["N", 0.1824, 0.9723, 0.229], ["O", 0.9996, 0.4449, 0.6652], ["Ti", 0.7534, 0.446, 0.7073], ["N", 0.2878, 0.6924, 0.5134], ["O", 0.8101, 0.725, 0.1546], ["O", 0.8611, 0.5533, 0.032], ["O", 0.1835, 0.5694, 0.3592], ["O", 0.1644, 0.647, 0.1529], ["Si", 0.4448, 0.2437, 0.3545], ["Ti", 0.2085, 0.9777, 0.3886], ["N", 0.1303, 0.4637, 0.8489], ["O", 0.5173, 0.3542, 0.3765], ["Si", 0.4906, 0.4813, 0.4217], ["Ti", 0.0189, 0.7553, 0.8597], ["N", 0.2934, 0.0642, 0.0626], ["Si", 0.1545, 0.3314, 0.1312], ["Si", 0.1144, 0.5661, 0.2371], ["Ti", 0.9531, 0.2212, 0.9624], ["O", 0.4217, 0.0357, 0.8748], ["O", 0.8118, 0.5456, 0.3461], ["O", 0.6337, 0.3773, 0.7665], ["N", 0.0649, 0.668, 0.5328], ["Si", 0.5229, 0.3047, 0.798], ["O", 0.67, 0.6087, 0.7141], ["O", 0.0256, 0.1033, 0.0417], ["Ti", 0.7467, 0.5646, 0.4708], ["Si", 0.2991, 0.0661, 0.9191], ["O", 0.971, 0.6778, 0.741], ["O", 0.5988, 0.541, 0.4662], ["O", 0.0609, 0.3217, 0.0299], ["O", 0.333, 0.7943, 0.2776], ["Si", 0.4111, 0.1081, 0.1456], ["Si", 0.0593, 0.1154, 0.5276], ["O", 0.6137, 0.8006, 0.7847], ["Si", 0.0651, 0.3687, 0.5746], ["Ti", 0.5506, 0.0788, 0.9325], ["N", 0.439, 0.9901, 0.2209], ["N", 0.0179, 0.2818, 0.8291], ["N", 0.4189, 0.5699, 0.3364], ["O", 0.3144, 0.5579, 0.9544], ["O", 0.9606, 0.0546, 0.4624], ["O", 0.3101, 0.8048, 0.0509], ["Ti", 0.9392, 0.1936, 0.7095], ["O", 0.6524, 0.7933, 0.5724], ["Ti", 0.3672, 0.6096, 0.6171], ["Si", 0.8038, 0.4603, 0.9514], ["N", 0.8658, 0.4781, 0.8255], ["O", 0.8475, 0.6448, 0.5547], ["O", 0.1845, 0.8128, 0.6657], ["O", 0.8632, 0.1382, 0.8679], ["O", 0.1601, 0.1138, 0.4472], ["Si", 0.4691, 0.999, 0.3599], ["N", 0.4948, 0.1578, 0.0501], ["Si", 0.9022, 0.9286, 0.7167], ["Si", 0.6737, 0.8447, 0.451], ["O", 0.2859, 0.5733, 0.7334], ["Si", 0.9495, 0.7048, 0.6095], ["N", 0.4002, 0.2329, 0.2198], ["Si", 0.2207, 0.5661, 0.8467], ["O", 0.2262, 0.9718, 0.8627], ["O", 0.5123, 0.1231, 0.385], ["N", 0.605, 0.1865, 0.8433], ["O", 0.8815, 0.0571, 0.6783], ["Ti", 0.6336, 0.635, 0.871], ["O", 0.1956, 0.3595, 0.6046], ["O", 0.114, 0.4399, 0.2007], ["Ti", 0.1742, 0.3163, 0.915], ["O", 0.4133, 0.4746, 0.5381], ["O", 0.7392, 0.7402, 0.9436], ["O", 0.8132, 0.2851, 0.7148], ["N", 0.6659, 0.5092, 0.9493], ["Ti", 0.345, 0.3333, 0.5801], ["O", 0.7128, 0.7322, 0.3811], ["N", 0.8173, 0.3187, 0.9726], ["Si", 0.7056, 0.8577, 0.8658], ["O", 0.7678, 0.9316, 0.4558], ["O", 0.9458, 0.7464, 0.9883], ["Si", 0.1656, 0.7697, 0.5388], ["O", 0.4723, 0.4504, 0.1118], ["O", 0.0014, 0.6025, 0.3054], ["N", 0.9273, 0.8474, 0.6031], ["Ti", 0.313, 0.6685, 0.3581], ["O", 0.4783, 0.6988, 0.6498], ["O", 0.7751, 0.444, 0.5669], ["Ti", 0.9208, 0.9121, 0.4598], ["O", 0.4964, 0.6411, 0.8979]]}, "run_times": ["r²SCAN and HSE06 on the channel's crystal in our DFT code (4 atoms): 11 s on 16 vCPUs (Intel Xeon).", "melt, quench and vibrations of the glass with PET-MAD, 6 runs (115 atoms): 1,496 to 3,101 s each on 4 vCPUs (AMD EPYC).", "r²SCAN relaxation of the glass in our DFT code, 6 runs (115 atoms): 349 to 1,073 s each on 16 vCPUs (Intel Xeon).", "levels of the glass in our DFT code, once with HSE06 and twice with dielectric-dependent PBE0, 6 runs (115 atoms): 582 to 804 s each on 16 vCPUs (Intel Xeon).", "melt and quench of the insulator on the channel with PET-MAD, 10 runs (296 atoms): 568 to 1,846 s each on 16 vCPUs (AMD EPYC, Intel Xeon).", "r²SCAN relaxation of the stack in our DFT code, 10 runs (386 atoms): 430 to 943 s each on 16 vCPUs (Intel Xeon)."]}